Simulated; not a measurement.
{"defect": "a vacancy of O", "passivant": "S", "place": "6.4 Å into the amorphous InGaZnO₄ from interface 1, amorphous InGaZnO₄ under amorphous SiO₂", "stack": "amorphous SiO₂ on amorphous InGaZnO₄", "series": ["the passivants of one O vacancy (at O231, a vacancy of O) in a stack of amorphous SiO₂ on amorphous InGaZnO₄, by the passivant", "S at the O vacancy of amorphous InGaZnO₄ in a stack of amorphous SiO₂ on amorphous InGaZnO₄, by its depth at interface 1, amorphous InGaZnO₄ under amorphous SiO₂"], "model": "The clean cell has 245 atoms and is 11.0 × 11.0 Å in the plane. It repeats 14 Å of amorphous InGaZnO₄ and 12 Å of amorphous SiO₂, with no vacuum. The periodic stack has 14 Å of amorphous InGaZnO₄ and 12 Å of amorphous SiO₂, with two abrupt interfaces and no hydrogen. Both glasses were melted and quenched together, with walls to keep their cations from mixing, on the learned potential NEP89, and then annealed on the learned potential PET-MAD, while a restraint kept the layers from polarising along the normal. This one was chosen from 8 that r²SCAN relaxed, by their energies, gaps, built-in fields and odd coordinations. r²SCAN aged it by keeping whichever of 644 local disturbances lowered it, and relaxed its atoms and its period at a fixed area. The disorder of so small a cell leaves a built-in field of about 0.6 V/nm in the amorphous SiO₂, in r²SCAN. It is one model of many possible local structures.", "method": "Plane-wave PAW DFT in our DFT code, with waves that fade out about a cutoff of 510 eV and end at 561, the one k-point (¼, ¼, ¼) and 0.01 eV of Gaussian smearing. The meta-GGA r²SCAN and the screened hybrid HSE06 each relaxed all the atoms, at a fixed lattice. The learned potential PET-MAD, which knows no charge, relaxed 50 starts of the bare defect and 50 with the passivant, and proposed their forms. Rough neutral single points, and then the relaxed states' orbitals, suggested which charges could be stable with the Fermi level between about -0.2 and 2.9 eV on HSE06's scale below. No charge past ±4 was tried, nor past ±2 in a cell that differs from the clean one only by an O atom or an added H. This case is an exception, as its search went on to +6. r²SCAN relaxed the likeliest forms, and any that were built by rule, with the charge +2, +1 or 0 when bare and +6, +5, +4, +3, +2, +1 or 0 with the passivant. In each charge that the bare defect or the passivated one held, it also relaxed any new form among the lowest two that another learned potential found from those forms and 32 or more distortions. For the bare and the passivated defect that search had two rounds, whose starts and forms are counted together, repeats included. The second had more and other distortions, and handed up to twice as many forms to r²SCAN. In the end, in the model of the images, one Gaussian and its dipole were replaced, unless that gave a lower energy, by three Gaussian charges of either sign, at the defect's centre and 4 Å above and below it, which add up to its own and are fitted to the far atoms' potential. The forms were then ranked again. HSE06 relaxed the lowest of them, and further starts. Each charge's lowest state was then solved again with a free spin and a search for lower electronic states. A charge counts only if it stays at the defect, and its periodic images are removed by this study's own solution of Komsa and Pasquarello's model for layered dielectrics. The single points are only of the charges that HSE06 holds. So small a cell can't show a shallow level. A layer's band edges are calculated apart, in the same functional on a k-mesh, and lined up by the potential at its inner atoms. They are the bulk material's, and lack a thin layer's confinement, though a monolayer's are those of the lone sheet. A crystal's have r²SCAN's shift from spin–orbit coupling, which nothing else has, and a glass's lie in the tails of its bands. No energy has vibrations or temperature.", "known_errors": "Against 10 measured activation energies of H₂'s reaction with dangling bonds and of the H's loss, with zero-point terms, HSE06 was 0.35 eV off on average (16% of their size). That missed our marks, but beat predicting no change between like cases. The others' mean misses were: HISS 0.36 eV (17%), r²SCAN 0.39 eV (18%). At the Si and Ge of a channel, its barriers counted from H₂ in the gas were on average 0.33 eV too low (21%), and its energies to free an H atom 0.48 eV too high (18%). Some of the measured barriers count from H₂ dissolved in the oxide, which could move that first error by 0.1 eV (6%) either way. Those are all in Si, SiGe, SiC or SiO₂, and no other material's, passivant's or step's energy was checked. r²SCAN's anharmonic X–H stretches were on average 2.6% from 12 measured ones, some of them on free surfaces. That failed our check, as it did no better between like cases than predicting no change. Against 10 measured levels of dangling bonds at Si and SiC under SiO₂, HSE06 was 0.58 eV off on average (28% of the gap). That failed our check, as it did no better between like cases than predicting no change. On Si its +1/0 levels were on average 0.31 eV too low (28%), and its 0/−1 levels 0.13 eV too high (12%). On SiC those of a C adatom over a second-layer C, which may not be the measured centre, were 2.01 eV too high (62%). Against 46 measured levels of main-group defects in bulk crystals, placed in the middle of such stacks' channels, HSE06 gave a value for 43, and was 0.13 eV off on average (7% of the gap). That missed our marks, but beat predicting no change between like cases. Against 24 measured levels of transition metals placed likewise, HSE06 was 0.18 eV off on average (13% of the gap). That passed our check. Against 9 measured levels in insulators, which are less surely assigned, HSE06 gave a value for 7, and was 0.54 eV off on average (8% of the insulator's calculated gap), mostly too low. That missed our marks, but beat predicting no change between like cases. Against 36 measured valence offsets at insulators, HSE06 was 0.73 eV off on average (36% of their size), mostly too low. That missed our marks, but beat predicting no change between like cases. HSE06's isotropic hyperfine couplings were a median of 22% from 9 measured ones. That missed our marks, but beat predicting no change between like cases. This stack's HSE06 barrier for holes from amorphous InGaZnO₄ into amorphous SiO₂, as a mean over its interfaces, is 0.81 eV (51%) under one laboratory's measurement. A 4×4 k-mesh moved r²SCAN's formation energies of seven defects by up to 0.03 eV (about 1%) in a stack on Si that is 12 Å wide, and a Si vacancy's by 0.18 eV (about 5%) in one of 11 Å. The search for forms had one round unless the method says two, and it can miss a lower one, above all in a glass. After one round, a harder search put some charge over 0.1 eV lower in r²SCAN in 18 of 70 random defects, by 0.55 eV on average (19% of those formation energies) and up to 1.3. After two, a third round did so in 8 of 50 others, by 0.47 eV on average (23% of those formation energies) and up to 1.0. A state with fewer than two unpaired electrons had our DFT code's light search for lower electronic states, and its standard one lowered none of 180 such states. In 139 defects, VASP's r²SCAN levels on the same structures differed by 0.02 eV on average (0.8% of the first layer's HSE06 gap). In 73 cases drawn at random, a wider search from another seed found a passivated form over 0.1 eV lower in r²SCAN for 21, by up to 3.44 eV (74% of its binding energy). In 69 cases, VASP's r²SCAN binding energy on the same structures differed by 0.03 eV on average (0.5%).", "notes": ["In HSE06's charge +6 the passivant has left the vacancy's neighbours, and bonds only to O225, O128 and O125. The vacancy has itself moved or spread, so that charge's energies and levels include a rearrangement, which the bare defect's may lack. ", "At a level outside the gap of amorphous InGaZnO₄, one of the two charges would in time give its carrier to those bands. It stays at the defect here, since this thin cell's gap is wider or its own atoms hold it.", "Bare: In r²SCAN charge +2 lies 0.51 eV lower, by its relaxation alone, once the defect has moved to a site nearby, which isn't counted here.", "Bare: No vacancy was annealed. An ionic glass can close up around an ionised one, so charge +2 may reach lower forms, which would raise its levels. In two bulk cells of amorphous IGZO, anneals gained 0.5 to 0.9 eV, though much of that may have been the glass's own ageing.", "Bare: A level within about 1 eV of an edge of amorphous InGaZnO₄ may be that of a carrier which the glass traps by itself, beside the defect.", "With the passivant: In HSE06 these atoms have left their sites in the clean stack, by up to 3.1 Å: in charge +6, Ga16 and O128. The energies and levels of such a charge include that rearrangement.", "With the passivant: In HSE06's charge +6, +5, +4, +3 and +2 the stack has rebonded well beyond the defect, and an atom over 5 Å away has moved by over 1 Å. Its energy and levels include that rearrangement.", "With the passivant: In HSE06 the far atoms' potential fits the model of charge +6, +5 and +4 poorly, so its correction is less sure.", "With the passivant: A level within about 1 eV of an edge of amorphous InGaZnO₄ may be that of a carrier which the glass traps by itself, beside the defect."], "conventions": "Edges, levels and orbitals count from each functional's own valence edge of amorphous InGaZnO₄, where that layer comes nearest to the bare defect. A built-in field makes that edge vary with depth, which moves any energy that changes the charge. A binding energy is what it takes to remove the passivant, and a reaction energy is negative where passivation gives energy off. A solid element has its r²SCAN structure, a dense k-mesh, and no spin unless it's Cr, Mn, Fe, Co or Ni. An energy at an edge or at mid-gap has the Fermi level there in amorphous InGaZnO₄, and each defect in its lowest held charge. Atoms keep their numbers in the clean stack, added ones follow those, and z runs across the layers. Each near atom is at its periodic image nearest the defect, so a bond may cross the cell's edge. An IAO charge is an atom's charge in our DFT code's intrinsic atomic orbitals.", "band_edges_eV": {"HSE06": {"amorphous InGaZnO₄": {"valence": 0.0, "conduction": 2.62}, "amorphous SiO₂": {"valence": -0.36, "conduction": 7.12}}, "HISS": {"amorphous InGaZnO₄": {"valence": 0.0, "conduction": 3.55}, "amorphous SiO₂": {"valence": -0.48, "conduction": 8.07}}, "TASK": {"amorphous InGaZnO₄": {"valence": 0.0, "conduction": 2.47}, "amorphous SiO₂": {"valence": -0.55, "conduction": 7.95}}, "r²SCAN": {"amorphous InGaZnO₄": {"valence": 0.0, "conduction": 1.51}, "amorphous SiO₂": {"valence": -0.35, "conduction": 6.01}}}, "binding_energy_eV": {"against a free S atom": {"with both in charge +1": {"HSE06": 3.01, "HISS": 3.0, "r²SCAN": 3.34}, "with both in charge 0": {"HSE06": 4.36, "HISS": 4.61, "r²SCAN": 4.53}, "at the valence edge": {"HSE06": 8.71, "HISS": 10.9, "r²SCAN": 5.0}, "at mid-gap": {"HSE06": 3.68, "HISS": 3.94, "r²SCAN": 2.98}, "at the conduction edge": {"HSE06": 4.36, "HISS": 4.61, "r²SCAN": 4.26}}}, "reaction_energy_at_mid-gap_eV": {"exchanging atoms with orthorhombic S₈": {"HSE06": -0.84, "HISS": -1.24, "r²SCAN": -0.03}, "from H₂S, giving off H₂": {"HSE06": -0.41, "HISS": -0.75, "r²SCAN": 0.25}}, "effect on the gap of amorphous InGaZnO₄": {"bare, it has a deep level in the gap; with the passivant, it has a deep level in the gap, but in charge +6 the passivant has left the vacancy, though the search didn't reach charge +8, which may be lower": ["HSE06", "HISS", "TASK"], "bare, it has the charge +2 across the gap, as a fixed charge or an ionised donor; with the passivant, it has a deep level in the gap, but in charge +6 the passivant has left the vacancy, though the search didn't reach charge +8, which may be lower": ["r²SCAN"]}, "lowest_held_charges_as_the_Fermi_level_rises_through_that_gap": {"bare": {"HSE06": ["+2", "0"], "HISS": ["+2", "0"], "TASK": ["+2", "0"], "r²SCAN": ["+2"]}, "passivated": {"HSE06": ["+6", "+4", "0"], "HISS": ["+6", "+4", "+2", "0"], "TASK": ["+6", "+4", "+2", "0"], "r²SCAN": ["+6", "+4", "+2", "0"]}}, "charge_transition_levels_eV": {"bare": {"+2/+1, which are never the lowest together in HSE06": {"HSE06": 3.01, "HISS": 3.62, "TASK": 2.22, "r²SCAN": 2.0}, "+2/0": {"HSE06": 2.58, "HISS": 3.16, "TASK": 1.79, "r²SCAN": 1.65}, "+1/0, which are never the lowest together in HSE06": {"HSE06": 2.15, "HISS": 2.7, "TASK": 1.35, "r²SCAN": 1.29}}, "passivated": {"+6/+5, which are never the lowest together in HSE06": {"HSE06": 2.4, "HISS": 3.01, "TASK": 1.04}, "+6/+4": {"HSE06": 1.2, "HISS": 1.71, "TASK": 0.19, "r²SCAN": 0.25}, "+4/+3, which are never the lowest together in HSE06": {"HSE06": 2.79, "HISS": 3.44, "TASK": 1.49}, "+4/+2": {"HISS": 2.29, "TASK": 0.73}, "+4/0": {"HISS": 2.3, "TASK": 0.76, "r²SCAN": 0.81}, "+1/0, which are never the lowest together in HSE06": {"HSE06": 0.8, "HISS": 1.09, "TASK": -0.02, "r²SCAN": 0.1}}}, "agreement_of_the_functionals": {"spread_of_the_binding_energy_at_mid-gap": "0.96 eV, or 26% of HSE06's binding energy", "all_give_the_reaction_with_the_elements_one_sign": true}, "bare_at_mid-gap_in_HSE06": [{"charge": "+2", "net_spin_moment_mu_B": 0, "atoms": [{"atom": "Ga16", "bonds_angstrom": {"O62": 1.822, "O128": 1.83, "O214": 1.863, "O61": 2.016}, "bond_angles_degrees": [97.2, 106.0, 108.0, 112.5, 115.4, 115.5], "iao_charge": 1.07, "iao_charge_in_the_clean_stack": 0.98}, {"atom": "Zn48", "bonds_angstrom": {"O78": 1.929, "O125": 1.96, "O214": 1.978}, "bond_angles_degrees": [101.2, 118.9, 135.0], "iao_charge": 1.51, "iao_charge_in_the_clean_stack": 1.51}, {"atom": "In27", "bonds_angstrom": {"O89": 2.081, "O192": 2.163, "O225": 2.227, "O232": 2.271, "O221": 2.309, "O121": 2.345}, "iao_charge": 1.19, "iao_charge_in_the_clean_stack": 1.17}, {"atom": "Ga7", "bonds_angstrom": {"O189": 1.862, "O208": 1.866, "O214": 1.866, "O69": 1.884}, "bond_angles_degrees": [99.7, 102.9, 104.8, 108.6, 112.5, 125.5], "iao_charge": 1.07, "iao_charge_in_the_clean_stack": 1.09}, {"atom": "O68", "bonds_angstrom": {"Zn60": 1.964, "In40": 2.019, "In38": 2.067}, "bond_angles_degrees": [95.5, 101.2, 117.7], "iao_charge": -0.97, "iao_charge_in_the_clean_stack": -0.93}, {"atom": "Zn54", "bonds_angstrom": {"O62": 1.901, "O108": 2.0, "O205": 2.114, "O224": 2.127}, "bond_angles_degrees": [85.2, 93.7, 97.6, 120.1, 127.3, 134.3], "iao_charge": 1.52, "iao_charge_in_the_clean_stack": 1.52}, {"atom": "O61", "bonds_angstrom": {"Ga14": 1.872, "Ga11": 1.964, "Ga16": 2.016}, "bond_angles_degrees": [110.3, 118.8, 125.8], "iao_charge": -0.79, "iao_charge_in_the_clean_stack": -0.92}, {"atom": "Zn60", "bonds_angstrom": {"O106": 1.914, "O68": 1.964, "O88": 2.002, "O98": 2.061}, "bond_angles_degrees": [84.3, 88.9, 106.6, 109.5, 118.8, 142.7], "iao_charge": 1.49, "iao_charge_in_the_clean_stack": 1.5}], "distances_across_the_defect_angstrom": {"Ga16–Zn48": 3.42, "Zn48–In27": 4.22, "Ga16–In27": 5.2}, "new_bonds_angstrom": {"Ga16–O61": 2.02, "Zn54–O108": 2.0}, "broken_bonds_angstrom": {"Ga7–O68": 2.78, "Zn54–O61": 2.86, "Zn60–O62": 2.99}, "largest_move_of_a_host_atom_angstrom": {"within 5 Å": 1.34, "beyond": 0.89}, "included_correction_for_periodic_images_eV": 0.23}], "passivated_in_HSE06": [{"charge": "+6", "net_spin_moment_mu_B": 0, "atoms": [{"atom": "S246", "bonds_angstrom": {"O225": 1.525, "O128": 1.528, "O125": 1.532}, "bond_angles_degrees": [101.0, 104.6, 106.4], "iao_charge": 1.74}, {"atom": "Ga2", "bonds_angstrom": {"O181": 1.833, "O102": 1.849, "O108": 1.86, "O242": 1.862}, "bond_angles_degrees": [90.9, 110.4, 112.2, 112.9, 113.7, 114.5], "iao_charge": 1.08, "iao_charge_in_the_clean_stack": 1.09}, {"atom": "O100", "bonds_angstrom": {"Ga20": 1.999, "Ga13": 2.039, "Zn54": 2.084, "Zn49": 2.1}, "bond_angles_degrees": [89.3, 94.2, 95.7, 106.4, 129.3, 130.9], "iao_charge": -0.97, "iao_charge_in_the_clean_stack": -0.9}, {"atom": "Ga5", "bonds_angstrom": {"O72": 1.815, "O221": 1.867, "O224": 1.895, "O203": 1.912}, "bond_angles_degrees": [84.9, 102.9, 107.8, 108.9, 115.1, 130.5], "iao_charge": 1.09, "iao_charge_in_the_clean_stack": 1.07}, {"atom": "O69", "bonds_angstrom": {"Ga7": 1.841, "Zn46": 1.958, "In40": 2.206}, "bond_angles_degrees": [91.5, 110.5, 115.4], "iao_charge": -0.93, "iao_charge_in_the_clean_stack": -0.89}, {"atom": "Ga6", "bonds_angstrom": {"O198": 1.878, "O201": 1.908, "O204": 1.977, "O81": 1.996, "O213": 2.088}, "iao_charge": 1.11, "iao_charge_in_the_clean_stack": 1.11}, {"atom": "O115", "bonds_angstrom": {"Ga12": 1.889, "In33": 2.083, "In38": 2.151}, "bond_angles_degrees": [101.4, 109.7, 120.7], "iao_charge": -0.81, "iao_charge_in_the_clean_stack": -0.79}, {"atom": "Ga7", "bonds_angstrom": {"O208": 1.835, "O214": 1.84, "O69": 1.841, "O189": 1.87}, "bond_angles_degrees": [101.9, 104.1, 106.5, 109.3, 115.9, 119.5], "iao_charge": 1.05, "iao_charge_in_the_clean_stack": 1.09}], "new_bonds_angstrom": {"Ga6–O213": 2.09, "Ga9–O128": 2.26, "Ga16–O68": 1.87, "Ga16–O224": 2.05, "In26–O202": 2.21, "In27–O128": 2.21, "In28–O212": 2.39, "In29–O211": 2.11, "In37–O64": 2.25, "In37–O130": 2.18, "In38–O115": 2.15, "Zn48–O70": 1.95, "Zn48–O114": 2.14, "Zn49–O61": 2.01, "Zn50–O196": 1.97, "Zn51–O103": 2.16, "Zn52–O179": 2.12, "Zn54–O100": 2.08, "Zn54–O108": 2.03, "O125–S246": 1.53, "O128–S246": 1.53, "O225–S246": 1.53}, "broken_bonds_angstrom": {"Ga2–O100": 2.64, "Ga5–O69": 2.71, "Ga6–O115": 2.77, "Ga7–O68": 2.95, "Ga9–O121": 2.36, "Ga16–O128": 3.89, "In22–O220": 4.01, "In24–O108": 2.67, "In26–O196": 2.98, "In27–O225": 3.21, "In28–O223": 2.58, "In29–O115": 3.06, "In29–O119": 3.9, "In29–O122": 3.22, "In30–O202": 3.42, "In32–O128": 3.79, "In33–O125": 2.64, "In34–O103": 3.05, "In35–O225": 3.8, "In36–O130": 2.87, "In37–O128": 4.46, "In38–O68": 2.52, "Zn48–O125": 3.05, "Zn49–O178": 2.72, "Zn50–O78": 3.34, "Zn50–O114": 3.2, "Zn52–O64": 2.76, "Zn54–O61": 2.8, "Zn54–O224": 2.64, "Zn59–O117": 2.73, "Zn60–O62": 3.55}, "largest_move_of_a_host_atom_angstrom": {"within 5 Å": 3.16, "beyond": 1.38}, "included_correction_for_periodic_images_eV": 2.49}, {"charge": "+5", "net_spin_moment_mu_B": 1, "atoms": [{"atom": "S246", "bonds_angstrom": {"O225": 1.494, "O125": 1.503, "Ga16": 2.659, "In27": 2.768}, "bond_angles_degrees": [90.0, 93.1, 96.1, 102.0, 113.8, 160.4], "iao_charge": 1.32}, {"atom": "Ga2", "bonds_angstrom": {"O181": 1.833, "O102": 1.845, "O242": 1.855, "O108": 1.856}, "bond_angles_degrees": [90.4, 112.0, 112.1, 113.0, 113.4, 114.0], "iao_charge": 1.08, "iao_charge_in_the_clean_stack": 1.09}, {"atom": "O100", "bonds_angstrom": {"Ga20": 1.971, "Ga13": 1.989, "Zn49": 2.084, "Zn54": 2.178}, "bond_angles_degrees": [88.2, 92.6, 94.7, 108.2, 130.7, 132.1], "iao_charge": -0.96, "iao_charge_in_the_clean_stack": -0.9}, {"atom": "Ga5", "bonds_angstrom": {"O72": 1.812, "O224": 1.824, "O203": 1.905, "O221": 1.936}, "bond_angles_degrees": [85.4, 99.3, 107.8, 113.9, 114.5, 126.5], "iao_charge": 1.08, "iao_charge_in_the_clean_stack": 1.07}, {"atom": "O69", "bonds_angstrom": {"Ga7": 1.844, "Zn46": 1.968, "In40": 2.143}, "bond_angles_degrees": [95.5, 104.7, 114.4], "iao_charge": -0.92, "iao_charge_in_the_clean_stack": -0.89}, {"atom": "Ga6", "bonds_angstrom": {"O198": 1.888, "O201": 1.911, "O204": 1.963, "O81": 2.019, "O213": 2.095}, "iao_charge": 1.11, "iao_charge_in_the_clean_stack": 1.11}, {"atom": "O115", "bonds_angstrom": {"Ga12": 1.906, "In33": 2.085, "In38": 2.168}, "bond_angles_degrees": [99.2, 110.4, 120.9], "iao_charge": -0.81, "iao_charge_in_the_clean_stack": -0.79}, {"atom": "Ga7", "bonds_angstrom": {"O214": 1.823, "O208": 1.834, "O69": 1.844, "O189": 1.872}, "bond_angles_degrees": [101.2, 102.7, 104.7, 106.7, 115.8, 126.4], "iao_charge": 1.07, "iao_charge_in_the_clean_stack": 1.09}], "new_bonds_angstrom": {"Ga6–O213": 2.1, "Ga16–O68": 2.07, "Ga16–S246": 2.66, "Ga18–O188": 2.18, "In26–O202": 2.21, "In27–S246": 2.77, "In28–O212": 2.31, "In29–O211": 2.11, "In37–O130": 2.27, "In38–O115": 2.17, "Zn45–O140": 2.09, "Zn48–O70": 1.96, "Zn48–O114": 2.1, "Zn49–O61": 2.02, "Zn50–O196": 1.93, "Zn51–O103": 2.18, "Zn54–O100": 2.18, "Zn54–O108": 2.03, "O125–S246": 1.5, "O225–S246": 1.49}, "broken_bonds_angstrom": {"Ga2–O100": 2.68, "Ga5–O69": 2.65, "Ga6–O115": 2.71, "Ga7–O68": 2.83, "Ga9–O121": 2.54, "In22–O220": 3.98, "In24–O108": 2.67, "In26–O196": 3.08, "In27–O225": 3.22, "In28–O223": 2.73, "In29–O115": 3.09, "In29–O119": 3.92, "In29–O122": 3.29, "In30–O202": 3.36, "In33–O125": 2.56, "In34–O103": 3.1, "In35–O225": 3.87, "Zn45–O225": 2.55, "Zn48–O125": 3.04, "Zn49–O178": 2.55, "Zn50–O78": 3.22, "Zn50–O114": 3.2, "Zn54–O61": 2.88, "Zn54–O224": 2.68, "Zn59–O117": 2.79, "Zn60–O62": 2.91}, "largest_move_of_a_host_atom_angstrom": {"within 5 Å": 1.33, "beyond": 1.44}, "hirshfeld_spins": {"S246": 0.38, "O225": 0.22, "O125": 0.16}, "hyperfine_couplings_MHz": [{"atom": "In27", "isotope": "In-115", "isotropic": 90.1, "principal_values": [72.9, 74.8, 122.5]}, {"atom": "S246", "isotope": "S-33", "isotropic": 12.8, "principal_values": [-39.2, -33.2, 110.9]}, {"atom": "O225", "isotope": "O-17", "isotropic": -21.8, "principal_values": [-104.5, 18.9, 20.3]}, {"atom": "O125", "isotope": "O-17", "isotropic": -15.9, "principal_values": [-75.0, 12.7, 14.7]}], "localised_orbitals": [{"eV": 0.78, "spin": "down", "filling": 0.0, "share_on_the_near_atoms": 0.94, "largest_shares": {"S246": 0.37, "O225": 0.2, "O125": 0.14}}], "included_correction_for_periodic_images_eV": 1.74}, {"charge": "+4", "net_spin_moment_mu_B": 0, "atoms": [{"atom": "S246", "bonds_angstrom": {"O225": 1.55, "O125": 1.565, "Ga16": 2.394, "In27": 2.601}, "bond_angles_degrees": [91.8, 96.7, 97.7, 102.5, 111.2, 154.4], "iao_charge": 1.09}, {"atom": "Ga5", "bonds_angstrom": {"O72": 1.821, "O224": 1.854, "O221": 1.93, "O203": 1.933}, "bond_angles_degrees": [84.4, 97.8, 98.3, 111.5, 117.9, 129.6], "iao_charge": 1.09, "iao_charge_in_the_clean_stack": 1.07}, {"atom": "O69", "bonds_angstrom": {"Ga7": 1.863, "Zn46": 2.023, "In40": 2.174}, "bond_angles_degrees": [91.3, 103.6, 110.4], "iao_charge": -0.91, "iao_charge_in_the_clean_stack": -0.89}, {"atom": "Ga6", "bonds_angstrom": {"O198": 1.918, "O201": 1.943, "O81": 1.962, "O204": 1.983, "O213": 2.165}, "iao_charge": 1.12, "iao_charge_in_the_clean_stack": 1.11}, {"atom": "O115", "bonds_angstrom": {"Ga12": 1.87, "In33": 2.109, "In38": 2.205}, "bond_angles_degrees": [103.5, 104.8, 117.6], "iao_charge": -0.81, "iao_charge_in_the_clean_stack": -0.79}, {"atom": "Ga7", "bonds_angstrom": {"O214": 1.826, "O208": 1.848, "O69": 1.863, "O189": 1.864}, "bond_angles_degrees": [100.7, 104.9, 106.3, 107.6, 110.9, 125.9], "iao_charge": 1.07, "iao_charge_in_the_clean_stack": 1.09}, {"atom": "O68", "bonds_angstrom": {"In40": 2.093, "Zn60": 2.123, "Ga16": 2.178, "In38": 2.213}, "bond_angles_degrees": [92.4, 96.8, 104.9, 105.9, 120.7, 127.0], "iao_charge": -0.9, "iao_charge_in_the_clean_stack": -0.93}, {"atom": "Ga9", "bonds_angstrom": {"O79": 1.842, "O188": 1.854, "O203": 1.892, "O221": 1.984}, "bond_angles_degrees": [84.0, 102.7, 103.6, 108.9, 109.4, 141.8], "iao_charge": 1.1, "iao_charge_in_the_clean_stack": 1.08}], "new_bonds_angstrom": {"Ga16–O68": 2.18, "Ga16–S246": 2.39, "Ga18–O188": 2.27, "In26–O202": 2.2, "In27–S246": 2.6, "In28–O212": 2.31, "In37–O130": 2.32, "In38–O115": 2.2, "Zn45–O140": 2.15, "Zn48–O70": 1.99, "Zn48–O114": 2.09, "Zn49–O61": 2.08, "Zn50–O196": 1.96, "Zn51–O103": 2.15, "Zn54–O108": 2.19, "O125–S246": 1.56, "O225–S246": 1.55}, "broken_bonds_angstrom": {"Ga5–O69": 2.5, "Ga6–O115": 2.54, "Ga7–O68": 2.74, "Ga9–O121": 2.47, "In22–O220": 3.78, "In26–O196": 3.02, "In27–O225": 3.18, "In28–O223": 2.75, "In29–O115": 3.1, "In30–O202": 3.28, "In34–O103": 3.01, "In35–O225": 3.65, "Zn45–O225": 2.38, "Zn48–O125": 3.25, "Zn50–O78": 3.26, "Zn50–O114": 3.19, "Zn54–O61": 2.73, "Zn60–O62": 2.78}, "largest_move_of_a_host_atom_angstrom": {"within 5 Å": 1.38, "beyond": 1.29}, "localised_orbitals": [{"eV": -0.59, "spin": "both", "filling": 1.0, "share_on_the_near_atoms": 0.85, "largest_shares": {"S246": 0.28, "O225": 0.18, "O125": 0.12, "Ga16": 0.05}}], "included_correction_for_periodic_images_eV": 0.93, "near_atoms_angstrom": {"S246": [0.07, -0.24, -1.33], "O128": [-0.84, -1.54, 1.51], "Ga16": [-0.26, -2.3, -0.16], "O125": [1.49, -0.43, -1.96], "Ga9": [-0.71, 1.84, 1.66], "O225": [-1.04, -0.42, -2.39], "In27": [0.25, 2.35, -1.52], "O221": [0.73, 2.7, 0.6], "O214": [1.44, -2.55, 0.55], "O79": [-2.38, 1.09, 1.49], "O121": [-1.64, 2.55, -0.51], "Zn48": [2.78, -1.16, 0.94], "O188": [0.22, 0.98, 3.02], "In37": [0.45, -1.3, 3.12], "O62": [-1.92, -2.76, -0.8], "O78": [3.41, 0.52, 0.34], "Zn58": [2.72, 2.25, 0.4], "O68": [0.49, -3.16, -2.02], "In33": [2.69, 1.21, -3.11], "In38": [2.1, -2.16, -3.16], "O203": [-1.09, 3.6, 2.21], "Zn60": [-1.06, -2.83, -3.44], "Ga5": [0.08, 4.48, 0.95], "Ga7": [2.4, -3.92, -0.2], "O189": [3.25, -3.25, -1.71], "O115": [3.38, -0.57, -4.01], "O224": [-1.21, 5.47, 0.05], "Zn46": [3.12, 4.36, -1.69], "O69": [1.73, 5.41, -0.68], "In40": [0.62, -5.19, -2.51], "O208": [3.63, -4.4, 1.09], "O72": [1.14, 5.36, 2.14], "Ga12": [5.2, -0.6, -3.57], "O204": [2.94, -3.15, -4.82], "O81": [2.18, -1.57, -6.74], "Ga6": [3.97, -1.97, -6.04], "O201": [-5.44, -1.99, -4.92], "O213": [4.89, -0.23, -6.95], "O198": [4.74, -3.23, -7.26]}}, {"charge": "+3", "net_spin_moment_mu_B": 1, "atoms": [{"atom": "S246", "bonds_angstrom": {"O225": 1.542, "Ga16": 2.369, "In27": 2.529}, "bond_angles_degrees": [101.5, 107.0, 148.3], "iao_charge": 0.62}, {"atom": "Ga7", "bonds_angstrom": {"O208": 1.844, "O189": 1.859, "O214": 1.86, "O69": 1.866}, "bond_angles_degrees": [99.9, 104.3, 105.9, 107.3, 108.1, 128.8], "iao_charge": 1.07, "iao_charge_in_the_clean_stack": 1.09}, {"atom": "O68", "bonds_angstrom": {"Zn60": 2.011, "In40": 2.057, "In38": 2.102}, "bond_angles_degrees": [93.1, 100.9, 113.2], "iao_charge": -0.94, "iao_charge_in_the_clean_stack": -0.93}, {"atom": "In27", "bonds_angstrom": {"O89": 2.048, "O192": 2.089, "O221": 2.132, "O232": 2.272, "O121": 2.314, "S246": 2.529}, "iao_charge": 1.05, "iao_charge_in_the_clean_stack": 1.17}, {"atom": "O225", "bonds_angstrom": {"S246": 1.542, "Zn47": 2.207}, "bond_angles_degrees": [106.8], "iao_charge": -0.86, "iao_charge_in_the_clean_stack": -1.12}, {"atom": "In29", "bonds_angstrom": {"O218": 2.06, "O213": 2.062, "O222": 2.129, "O211": 2.175, "O115": 2.245}, "iao_charge": 1.3, "iao_charge_in_the_clean_stack": 1.27}, {"atom": "O119", "bonds_angstrom": {"Ga10": 1.833, "Zn59": 1.932, "In35": 2.129}, "bond_angles_degrees": [89.9, 115.0, 152.5], "iao_charge": -0.98, "iao_charge_in_the_clean_stack": -0.95}, {"atom": "O122", "bonds_angstrom": {"Ga12": 1.808, "Zn51": 1.924, "In35": 2.007}, "bond_angles_degrees": [96.9, 107.2, 141.8], "iao_charge": -0.96, "iao_charge_in_the_clean_stack": -0.93}], "new_bonds_angstrom": {"Ga16–S246": 2.37, "In27–S246": 2.53, "In29–O211": 2.18, "Zn48–O114": 2.09, "O225–S246": 1.54}, "broken_bonds_angstrom": {"Ga7–O68": 2.68, "In27–O225": 3.21, "In29–O119": 3.7, "In29–O122": 3.35, "In35–O225": 3.45, "Zn50–O114": 2.54, "Zn59–O117": 2.45, "Zn60–O62": 2.77}, "largest_move_of_a_host_atom_angstrom": {"within 5 Å": 0.88, "beyond": 1.29}, "hirshfeld_spins": {"S246": 0.53, "O225": 0.23, "O125": 0.13}, "hyperfine_couplings_MHz": [{"atom": "S246", "isotope": "S-33", "isotropic": 50.9, "principal_values": [-16.8, -11.7, 181.2]}, {"atom": "O225", "isotope": "O-17", "isotropic": -23.8, "principal_values": [-109.4, 18.2, 19.8]}, {"atom": "O125", "isotope": "O-17", "isotropic": -47.8, "principal_values": [-92.0, -25.8, -25.7]}, {"atom": "Ga16", "isotope": "Ga-69", "isotropic": -22.7, "principal_values": [-25.9, -21.6, -20.6]}], "localised_orbitals": [{"eV": 1.63, "spin": "down", "filling": 0.0, "share_on_the_near_atoms": 0.94, "largest_shares": {"S246": 0.51, "O225": 0.2, "O125": 0.12}}], "included_correction_for_periodic_images_eV": 0.68}, {"charge": "+2", "net_spin_moment_mu_B": 0, "atoms": [{"atom": "S246", "bonds_angstrom": {"O225": 1.628, "Ga16": 2.289, "In27": 2.464}, "bond_angles_degrees": [102.1, 105.6, 146.2], "iao_charge": 0.28}, {"atom": "Ga7", "bonds_angstrom": {"O208": 1.846, "O189": 1.857, "O214": 1.858, "O69": 1.876}, "bond_angles_degrees": [98.7, 104.6, 104.9, 107.5, 108.9, 129.5], "iao_charge": 1.07, "iao_charge_in_the_clean_stack": 1.09}, {"atom": "O68", "bonds_angstrom": {"Zn60": 2.022, "In40": 2.07, "In38": 2.112}, "bond_angles_degrees": [92.4, 100.6, 113.0], "iao_charge": -0.93, "iao_charge_in_the_clean_stack": -0.93}, {"atom": "In27", "bonds_angstrom": {"O89": 2.065, "O192": 2.103, "O221": 2.143, "O232": 2.243, "O121": 2.437, "S246": 2.464}, "iao_charge": 1.03, "iao_charge_in_the_clean_stack": 1.17}, {"atom": "O225", "bonds_angstrom": {"S246": 1.628, "Zn47": 2.038, "Zn45": 2.168}, "bond_angles_degrees": [104.2, 114.6, 135.5], "iao_charge": -1.0, "iao_charge_in_the_clean_stack": -1.12}, {"atom": "In29", "bonds_angstrom": {"O218": 2.061, "O213": 2.062, "O222": 2.132, "O211": 2.19, "O115": 2.21}, "iao_charge": 1.3, "iao_charge_in_the_clean_stack": 1.27}, {"atom": "O119", "bonds_angstrom": {"Ga10": 1.831, "Zn59": 1.92, "In35": 2.137}, "bond_angles_degrees": [89.8, 116.2, 151.4], "iao_charge": -0.98, "iao_charge_in_the_clean_stack": -0.95}, {"atom": "O122", "bonds_angstrom": {"Ga12": 1.813, "Zn51": 1.923, "In35": 2.017}, "bond_angles_degrees": [96.7, 105.8, 139.1], "iao_charge": -0.96, "iao_charge_in_the_clean_stack": -0.93}], "new_bonds_angstrom": {"Ga16–S246": 2.29, "In27–S246": 2.46, "In29–O211": 2.19, "Zn48–O114": 2.15, "O225–S246": 1.63}, "broken_bonds_angstrom": {"Ga7–O68": 2.62, "In27–O225": 3.22, "In29–O119": 3.71, "In29–O122": 3.29, "In35–O225": 3.31, "Zn60–O62": 2.63}, "largest_move_of_a_host_atom_angstrom": {"within 5 Å": 0.77, "beyond": 1.28}, "localised_orbitals": [{"eV": 0.15, "spin": "both", "filling": 1.0, "share_on_the_near_atoms": 0.92, "largest_shares": {"S246": 0.5, "O225": 0.21}}], "included_correction_for_periodic_images_eV": 0.27}, {"charge": "+1", "net_spin_moment_mu_B": 1, "atoms": [{"atom": "S246", "bonds_angstrom": {"Ga16": 2.309, "Zn48": 2.406, "In27": 2.558}, "bond_angles_degrees": [76.0, 103.2, 132.9], "iao_charge": -0.35}, {"atom": "O128", "bonds_angstrom": {"In37": 2.119, "In32": 2.242}, "bond_angles_degrees": [121.1], "iao_charge": -0.62, "iao_charge_in_the_clean_stack": -0.82}, {"atom": "Ga7", "bonds_angstrom": {"O214": 1.827, "O208": 1.829, "O189": 1.852, "O69": 1.885}, "bond_angles_degrees": [101.8, 106.2, 106.9, 108.5, 112.1, 120.5], "iao_charge": 1.07, "iao_charge_in_the_clean_stack": 1.09}, {"atom": "O68", "bonds_angstrom": {"Ga16": 1.983, "Zn60": 2.1, "In40": 2.144, "In38": 2.148}, "bond_angles_degrees": [90.3, 100.9, 101.1, 111.8, 114.9, 128.5], "iao_charge": -0.9, "iao_charge_in_the_clean_stack": -0.93}, {"atom": "Ga16", "bonds_angstrom": {"O62": 1.81, "O214": 1.857, "O68": 1.983, "S246": 2.309}, "bond_angles_degrees": [88.3, 89.3, 90.5, 107.6, 124.8, 160.1], "iao_charge": 0.9, "iao_charge_in_the_clean_stack": 0.98}, {"atom": "Zn54", "bonds_angstrom": {"O62": 1.938, "O205": 1.991, "O224": 2.14, "O108": 2.141}, "bond_angles_degrees": [82.7, 96.1, 104.6, 105.7, 121.5, 142.2], "iao_charge": 1.53, "iao_charge_in_the_clean_stack": 1.52}, {"atom": "O61", "bonds_angstrom": {"Ga11": 1.826, "Ga14": 1.834, "Zn49": 2.299}, "bond_angles_degrees": [88.9, 123.0, 128.2], "iao_charge": -0.89, "iao_charge_in_the_clean_stack": -0.92}], "new_bonds_angstrom": {"Ga16–O68": 1.98, "Ga16–S246": 2.31, "In27–S246": 2.56, "Zn48–S246": 2.41, "Zn49–O61": 2.3, "Zn54–O108": 2.14}, "broken_bonds_angstrom": {"Ga7–O68": 2.76, "Ga16–O128": 2.32, "Zn54–O61": 2.81}, "largest_move_of_a_host_atom_angstrom": {"within 5 Å": 0.88, "beyond": 0.33}, "hirshfeld_spins": {"O128": 0.54, "S246": 0.29}, "hyperfine_couplings_MHz": [{"atom": "In27", "isotope": "In-115", "isotropic": 417.0, "principal_values": [393.6, 394.3, 463.1]}, {"atom": "O128", "isotope": "O-17", "isotropic": -80.2, "principal_values": [-259.7, 9.0, 10.1]}, {"atom": "S246", "isotope": "S-33", "isotropic": 77.6, "principal_values": [45.7, 46.6, 140.5]}, {"atom": "O125", "isotope": "O-17", "isotropic": -6.6, "principal_values": [-11.8, -4.0, -3.9]}], "localised_orbitals": [{"eV": -0.07, "spin": "up", "filling": 1.0, "share_on_the_near_atoms": 0.6, "largest_shares": {"S246": 0.28, "O128": 0.12, "O127": 0.11, "O202": 0.07}}, {"eV": 2.28, "spin": "down", "filling": 0.0, "share_on_the_near_atoms": 0.88, "largest_shares": {"O128": 0.45, "S246": 0.26, "In27": 0.07}}], "included_correction_for_periodic_images_eV": 0.05}, {"charge": "0", "net_spin_moment_mu_B": 0, "atoms": [{"atom": "S246", "bonds_angstrom": {"Ga16": 2.286, "Zn48": 2.36, "In27": 2.435, "Ga9": 2.463}, "bond_angles_degrees": [79.7, 82.6, 102.7, 122.8, 129.2, 145.6], "iao_charge": -0.47}, {"atom": "Zn49", "bonds_angstrom": {"O203": 1.925, "O226": 2.003, "O61": 2.07, "O202": 2.185}, "bond_angles_degrees": [79.5, 88.1, 93.2, 111.2, 126.8, 141.3], "iao_charge": 1.54, "iao_charge_in_the_clean_stack": 1.52}, {"atom": "O100", "bonds_angstrom": {"Ga20": 1.827, "Ga2": 1.979, "Ga13": 2.011}, "bond_angles_degrees": [93.1, 109.4, 139.5], "iao_charge": -0.82, "iao_charge_in_the_clean_stack": -0.9}, {"atom": "O178", "bonds_angstrom": {"Ga11": 1.86, "Zn41": 1.905, "In24": 2.087}, "bond_angles_degrees": [104.1, 120.9, 129.5], "iao_charge": -1.0, "iao_charge_in_the_clean_stack": -1.03}, {"atom": "Zn54", "bonds_angstrom": {"O62": 1.988, "O205": 1.998, "O224": 2.072, "O108": 2.144}, "bond_angles_degrees": [81.6, 97.0, 101.8, 106.9, 125.5, 140.3], "iao_charge": 1.53, "iao_charge_in_the_clean_stack": 1.52}, {"atom": "O61", "bonds_angstrom": {"Ga11": 1.834, "Ga14": 1.859, "Zn49": 2.07}, "bond_angles_degrees": [98.3, 119.0, 130.0], "iao_charge": -0.91, "iao_charge_in_the_clean_stack": -0.92}], "new_bonds_angstrom": {"Ga9–S246": 2.46, "Ga16–S246": 2.29, "In27–S246": 2.44, "Zn48–S246": 2.36, "Zn49–O61": 2.07, "Zn49–O202": 2.18, "Zn54–O108": 2.14}, "broken_bonds_angstrom": {"Zn49–O100": 3.13, "Zn49–O178": 2.66, "Zn54–O61": 2.99}, "largest_move_of_a_host_atom_angstrom": {"within 5 Å": 0.66, "beyond": 0.89}, "localised_orbitals": [{"eV": 0.13, "spin": "both", "filling": 1.0, "share_on_the_near_atoms": 0.8, "largest_shares": {"S246": 0.35, "O225": 0.18, "O188": 0.06}}], "included_correction_for_periodic_images_eV": 0.0}], "higher_forms_with_the_passivant": {"charge +6": {"r²SCAN": [{"eV_higher": 0.16, "net_spin_moment_mu_B": 0, "new_bonds_angstrom": {"Ga16–O68": 1.87, "Ga16–O224": 2.04, "Ga18–O188": 2.29, "In26–O202": 2.26, "In27–S246": 2.49, "In28–O212": 2.35, "In29–O211": 2.15, "In31–O220": 2.4, "In32–O62": 2.46, "In37–O64": 2.25, "In38–O115": 2.17, "Zn48–O70": 1.98, "Zn48–O114": 2.23, "Zn49–O61": 2.01, "Zn50–O196": 1.98, "Zn51–O103": 2.14, "Zn52–O179": 2.12, "Zn54–O100": 2.08, "Zn54–O108": 2.04, "O125–S246": 1.53, "O128–S246": 1.49, "O225–S246": 1.51}, "broken_bonds_angstrom": {"Ga2–O100": 2.64, "Ga5–O69": 2.68, "Ga6–O115": 2.77, "Ga7–O68": 2.97, "Ga9–O121": 2.4, "Ga13–O74": 3.06, "Ga16–O128": 3.16, "In22–O220": 4.02, "In24–O108": 2.6, "In26–O196": 2.9, "In27–O225": 3.33, "In29–O115": 3.04, "In29–O119": 3.85, "In29–O122": 3.01, "In30–O202": 3.38, "In32–O128": 3.05, "In33–O125": 2.74, "In34–O103": 2.98, "In35–O225": 4.03, "In36–O130": 2.71, "In37–O128": 3.77, "Zn44–O89": 2.69, "Zn48–O125": 2.64, "Zn49–O178": 2.71, "Zn50–O78": 3.22, "Zn50–O114": 3.14, "Zn52–O64": 2.75, "Zn54–O61": 2.76, "Zn54–O224": 2.61, "Zn59–O117": 2.69, "Zn60–O62": 3.52}}, {"eV_higher": 0.77, "net_spin_moment_mu_B": 0, "new_bonds_angstrom": {"Ga3–O89": 2.25, "Ga6–O213": 2.05, "Ga8–O210": 2.29, "Ga16–O68": 2.1, "Ga16–S246": 2.38, "In26–O202": 2.26, "In27–O133": 2.45, "In28–O212": 2.33, "In29–O211": 2.22, "In31–O220": 2.38, "In34–O239": 2.33, "In38–O115": 2.21, "Zn44–O87": 2.27, "Zn47–O185": 2.15, "Zn48–O70": 1.95, "Zn48–O114": 2.04, "Zn49–O61": 2.09, "Zn49–O224": 2.22, "Zn50–O196": 1.96, "Zn51–O103": 2.14, "Zn54–O108": 2.04, "O125–S246": 1.52, "O221–S246": 1.52, "O225–S246": 1.5}, "broken_bonds_angstrom": {"Ga5–O221": 4.04, "Ga6–O115": 2.56, "Ga7–O68": 2.91, "Ga9–O121": 2.83, "Ga13–O74": 3.37, "Ga20–O242": 2.64, "In22–O220": 4.04, "In26–O196": 2.88, "In27–O221": 3.13, "In28–O223": 2.69, "In29–O115": 2.69, "In29–O119": 3.37, "In30–O202": 3.28, "In31–O111": 2.83, "In34–O103": 3.3, "In34–O185": 3.49, "In35–O225": 3.84, "Zn43–O87": 3.23, "Zn44–O89": 3.83, "Zn45–O225": 3.01, "Zn47–O225": 3.04, "Zn48–O125": 3.2, "Zn49–O203": 3.39, "Zn50–O78": 3.34, "Zn50–O114": 3.2, "Zn54–O61": 3.12, "Zn58–O221": 2.53, "Zn59–O117": 2.88}}]}, "charge +4": {"HSE06": [{"eV_higher": 0.08, "net_spin_moment_mu_B": 0, "new_bonds_angstrom": {"Ga6–O213": 2.1, "Ga16–O68": 2.16, "Ga16–S246": 2.4, "Ga18–O188": 2.25, "In26–O202": 2.21, "In27–S246": 2.59, "In28–O212": 2.32, "In29–O211": 2.14, "In37–O130": 2.3, "In38–O115": 2.32, "Zn48–O70": 1.98, "Zn48–O114": 2.09, "Zn49–O61": 2.07, "Zn50–O196": 1.96, "Zn51–O103": 2.21, "Zn54–O108": 2.17, "O125–S246": 1.57, "O225–S246": 1.55}, "broken_bonds_angstrom": {"Ga5–O69": 2.56, "Ga6–O115": 2.52, "Ga7–O68": 2.72, "Ga9–O121": 2.45, "In22–O220": 3.74, "In26–O196": 3.02, "In27–O225": 3.16, "In28–O223": 2.74, "In29–O115": 2.72, "In29–O119": 3.83, "In29–O122": 3.16, "In30–O202": 3.28, "In34–O103": 3.07, "In35–O225": 3.8, "Zn45–O225": 2.42, "Zn48–O125": 3.24, "Zn50–O78": 3.29, "Zn50–O114": 3.2, "Zn54–O61": 2.77, "Zn59–O117": 2.76, "Zn60–O62": 2.67}}, {"eV_higher": 0.3, "net_spin_moment_mu_B": 0, "new_bonds_angstrom": {"Ga6–O213": 2.07, "Ga16–O68": 2.1, "Ga16–O225": 1.96, "Ga18–O188": 2.28, "In26–O202": 2.23, "In27–S246": 2.5, "In28–O212": 2.32, "In29–O211": 2.14, "In37–O130": 2.3, "In40–O224": 2.37, "Zn45–O140": 2.14, "Zn48–O70": 1.97, "Zn48–O114": 2.12, "Zn48–S246": 2.62, "Zn49–O61": 2.02, "Zn50–O196": 1.95, "Zn51–O103": 2.23, "Zn54–O100": 2.28, "Zn54–O108": 2.06, "O125–S246": 1.6, "O225–S246": 1.56}, "broken_bonds_angstrom": {"Ga2–O100": 2.62, "Ga7–O68": 2.74, "In22–O220": 3.82, "In24–O108": 2.58, "In26–O196": 2.99, "In27–O225": 3.1, "In28–O223": 2.74, "In29–O119": 3.86, "In29–O122": 3.58, "In30–O202": 3.25, "In34–O103": 3.06, "In35–O225": 4.94, "Zn45–O225": 3.15, "Zn47–O225": 3.19, "Zn48–O125": 3.11, "Zn49–O178": 2.62, "Zn50–O78": 3.13, "Zn50–O114": 3.18, "Zn54–O61": 2.8, "Zn54–O224": 2.68, "Zn59–O117": 2.75, "Zn60–O62": 2.7}}], "r²SCAN": [{"eV_higher": 0.08, "net_spin_moment_mu_B": 0, "new_bonds_angstrom": {"Ga16–O68": 2.12, "Ga16–S246": 2.41, "Ga18–O188": 2.23, "In26–O202": 2.24, "In27–S246": 2.6, "In28–O212": 2.32, "In29–O211": 2.17, "In38–O115": 2.43, "Zn48–O70": 1.98, "Zn48–O114": 2.08, "Zn49–O61": 2.07, "Zn50–O196": 1.97, "Zn51–O103": 2.17, "Zn54–O108": 2.19, "O125–S246": 1.59, "O225–S246": 1.56}, "broken_bonds_angstrom": {"Ga5–O69": 2.48, "Ga6–O115": 2.49, "Ga7–O68": 2.75, "Ga9–O121": 2.38, "Ga13–O74": 2.86, "In22–O220": 3.79, "In26–O196": 2.97, "In27–O225": 3.15, "In28–O223": 2.69, "In29–O119": 3.81, "In29–O122": 3.03, "In30–O202": 3.28, "In34–O103": 3.02, "In35–O225": 3.81, "Zn45–O225": 2.44, "Zn48–O125": 3.2, "Zn50–O78": 3.27, "Zn50–O114": 3.19, "Zn54–O61": 2.73, "Zn59–O117": 2.72, "Zn60–O62": 2.68}}, {"eV_higher": 0.16, "net_spin_moment_mu_B": 0, "new_bonds_angstrom": {"Ga16–O68": 2.07, "Ga16–O225": 1.97, "Ga18–O188": 2.23, "In26–O202": 2.27, "In27–S246": 2.51, "In28–O212": 2.32, "In29–O211": 2.16, "In40–O224": 2.41, "Zn48–O70": 1.97, "Zn48–O114": 2.1, "Zn48–S246": 2.6, "Zn49–O61": 2.03, "Zn50–O196": 1.96, "Zn51–O103": 2.2, "Zn54–O100": 2.24, "Zn54–O108": 2.09, "O125–S246": 1.62, "O225–S246": 1.57}, "broken_bonds_angstrom": {"Ga2–O100": 2.58, "Ga7–O68": 2.76, "In22–O220": 3.86, "In24–O108": 2.52, "In26–O196": 2.94, "In27–O225": 3.11, "In28–O223": 2.69, "In29–O119": 3.87, "In29–O122": 3.48, "In30–O202": 3.25, "In34–O103": 2.99, "In35–O225": 4.95, "Zn45–O225": 3.15, "Zn47–O225": 3.17, "Zn48–O125": 3.06, "Zn49–O178": 2.58, "Zn50–O78": 3.08, "Zn50–O114": 3.17, "Zn54–O61": 2.77, "Zn54–O224": 2.6, "Zn59–O117": 2.67, "Zn60–O62": 2.67}}, {"eV_higher": 1.36, "net_spin_moment_mu_B": 0, "new_bonds_angstrom": {"Ga5–O89": 2.17, "Ga9–O202": 1.87, "Ga9–S246": 2.46, "Ga16–O68": 1.97, "Ga19–O83": 1.99, "In26–O202": 2.34, "In28–O212": 2.16, "In29–O211": 2.18, "In37–O130": 2.17, "In37–O214": 2.48, "Zn48–O114": 2.21, "Zn49–O61": 2.11, "Zn51–O103": 2.17, "Zn52–O188": 1.97, "Zn53–O223": 1.89, "Zn54–O108": 2.12, "O121–S246": 1.62, "O221–S246": 1.61}, "broken_bonds_angstrom": {"Ga7–O68": 2.71, "Ga9–O121": 3.13, "Ga9–O221": 3.02, "Ga13–O121": 3.48, "Ga20–O242": 2.63, "In25–O202": 3.76, "In25–O203": 4.04, "In27–O221": 2.94, "In28–O223": 3.31, "In29–O119": 4.13, "In29–O122": 3.36, "In30–O202": 3.21, "In34–O103": 3.02, "In35–O74": 2.62, "In37–O188": 3.53, "Zn44–O89": 3.73, "Zn53–O83": 3.5, "Zn54–O61": 3.04, "Zn56–O105": 2.65, "Zn59–O117": 2.44}}, {"eV_higher": 1.76, "net_spin_moment_mu_B": 0, "new_bonds_angstrom": {"Ga9–O202": 1.85, "Ga9–S246": 2.68, "Ga16–O68": 2.0, "Ga19–O83": 2.01, "In26–O202": 2.27, "In27–S246": 2.55, "In28–O212": 2.17, "In37–O130": 2.18, "Zn48–O114": 2.18, "Zn51–O103": 2.25, "Zn52–O188": 2.02, "Zn53–O223": 1.95, "Zn54–O108": 2.12, "O121–S246": 1.64, "O221–S246": 1.59}, "broken_bonds_angstrom": {"Ga7–O68": 2.76, "Ga9–O121": 2.93, "Ga9–O221": 3.2, "In25–O202": 3.59, "In25–O203": 3.02, "In27–O121": 2.61, "In27–O221": 2.97, "In28–O223": 3.31, "In30–O202": 3.23, "In37–O188": 3.26, "Zn44–O89": 3.04, "Zn53–O83": 3.28, "Zn54–O61": 2.83}}, {"eV_higher": 3.57, "net_spin_moment_mu_B": 0, "new_bonds_angstrom": {"Ga16–O68": 1.85, "Ga16–S246": 2.39, "Zn48–O114": 2.17, "O128–S246": 1.64}, "broken_bonds_angstrom": {"Ga7–O68": 2.98, "Ga13–O74": 2.67, "Ga16–O128": 2.9, "Zn44–O89": 2.74, "Zn60–O62": 3.08}}]}, "charge +2": {"r²SCAN": [{"eV_higher": 0.15, "net_spin_moment_mu_B": 0, "new_bonds_angstrom": {"Ga16–S246": 2.39, "In27–S246": 2.49, "Zn45–O140": 2.1, "Zn47–S246": 2.56, "Zn48–O114": 2.11, "O225–S246": 1.65}, "broken_bonds_angstrom": {"Ga7–O68": 2.56, "In27–O225": 3.17, "Zn47–O225": 2.93, "Zn50–O114": 2.49, "Zn60–O62": 2.74}}, {"eV_higher": 0.34, "net_spin_moment_mu_B": 0, "new_bonds_angstrom": {"Ga9–O128": 2.24, "Ga16–O68": 1.86, "Ga16–S246": 2.35, "Ga19–O83": 2.12, "In27–S246": 2.56, "Zn48–O114": 2.07, "Zn48–S246": 2.51, "Zn52–O188": 2.22, "O128–S246": 1.68}, "broken_bonds_angstrom": {"Ga4–O79": 2.56, "Ga7–O68": 3.0, "Ga16–O128": 3.13, "In32–O128": 2.79, "Zn50–O114": 2.65, "Zn60–O62": 3.05}}, {"eV_higher": 0.64, "net_spin_moment_mu_B": 0, "new_bonds_angstrom": {"Ga9–S246": 2.65, "Ga16–O68": 1.87, "Ga16–S246": 2.4, "Zn48–S246": 2.47, "Zn49–O61": 2.09, "Zn49–O202": 2.21, "Zn54–O108": 2.17, "O128–S246": 1.69}, "broken_bonds_angstrom": {"Ga7–O68": 2.91, "Ga13–O74": 2.59, "Ga16–O128": 2.77, "Ga20–O242": 2.72, "Zn44–O89": 2.69, "Zn49–O100": 3.1, "Zn49–O178": 2.51, "Zn54–O61": 2.84, "Zn60–O62": 2.83}}, {"eV_higher": 1.13, "net_spin_moment_mu_B": 0, "new_bonds_angstrom": {"Ga9–S246": 2.32, "Ga16–O68": 2.02, "In27–S246": 2.48, "In28–O212": 2.29, "Zn48–S246": 2.55, "Zn49–O61": 2.04, "Zn49–O202": 2.1, "Zn51–O103": 2.25, "Zn52–O188": 2.07, "Zn54–O108": 2.1, "O221–S246": 1.67}, "broken_bonds_angstrom": {"Ga4–O79": 2.66, "Ga9–O121": 2.73, "Ga9–O221": 2.85, "Ga13–O74": 2.68, "Ga20–O242": 2.96, "In27–O221": 2.99, "In28–O223": 2.85, "In30–O202": 2.63, "In34–O103": 2.79, "In37–O188": 2.57, "Zn49–O100": 3.29, "Zn49–O178": 2.74, "Zn54–O61": 3.05, "Zn60–O68": 2.51}}, {"eV_higher": 1.9, "net_spin_moment_mu_B": 2, "new_bonds_angstrom": {"Ga9–S246": 2.68, "Ga16–O68": 2.14, "Ga16–S246": 2.37, "In27–S246": 2.47, "Zn48–S246": 2.53, "Zn49–O61": 2.05, "Zn49–O202": 2.18, "Zn54–O108": 2.15}, "broken_bonds_angstrom": {"Ga4–O79": 2.82, "Ga20–O242": 2.88, "In27–O225": 2.99, "Zn44–O89": 2.67, "Zn49–O100": 3.19, "Zn49–O178": 2.63, "Zn54–O61": 3.0}}, {"eV_higher": 2.05, "net_spin_moment_mu_B": 0, "new_bonds_angstrom": {"Ga9–S246": 2.32, "Ga16–S246": 2.32, "In27–S246": 2.5, "In28–O212": 2.38, "Zn48–S246": 2.47, "Zn49–O61": 2.09, "Zn49–O224": 2.19, "Zn52–O188": 2.25, "Zn54–O108": 2.06, "O203–O221": 1.49}, "broken_bonds_angstrom": {"Ga4–O79": 2.49, "Ga5–O203": 2.39, "Ga7–O68": 2.73, "Ga9–O121": 2.71, "Ga9–O221": 2.69, "Ga20–O242": 2.68, "In27–O221": 2.85, "In28–O223": 2.67, "In32–O237": 2.77, "Zn44–O89": 3.12, "Zn49–O203": 3.23, "Zn54–O61": 3.19, "Zn60–O62": 2.58}}]}, "charge +1": {"r²SCAN": [{"eV_higher": 0.04, "net_spin_moment_mu_B": 1, "new_bonds_angstrom": {"Ga16–S246": 2.27, "In27–S246": 2.45, "Zn48–O114": 2.22, "Zn54–O108": 2.2}, "broken_bonds_angstrom": {"In27–O225": 3.12, "Zn54–O61": 2.64}}, {"eV_higher": 0.09, "net_spin_moment_mu_B": 1, "new_bonds_angstrom": {"Ga16–S246": 2.33, "In27–S246": 2.46, "Zn48–S246": 2.5, "Zn49–O61": 2.06, "Zn49–O202": 2.17, "Zn54–O108": 2.17}, "broken_bonds_angstrom": {"Ga7–O68": 2.51, "Ga20–O242": 2.74, "In27–O225": 3.06, "Zn49–O100": 3.12, "Zn49–O178": 2.65, "Zn54–O61": 2.9}}]}, "charge 0": {"r²SCAN": [{"eV_higher": 0.28, "net_spin_moment_mu_B": 0, "new_bonds_angstrom": {"Ga16–S246": 2.25, "In27–S246": 2.43, "Zn48–S246": 2.32, "Zn51–O225": 2.25, "Zn54–O108": 2.17}, "broken_bonds_angstrom": {"In27–O225": 3.49, "Zn51–O201": 2.99, "Zn54–O61": 2.72}}, {"eV_higher": 0.55, "net_spin_moment_mu_B": 0, "new_bonds_angstrom": {"Ga9–S246": 2.35, "Ga16–S246": 2.4, "Ga19–O221": 1.97, "In26–O234": 2.49, "In27–S246": 2.48, "Zn48–S246": 2.46, "Zn49–O61": 2.01, "Zn49–O202": 2.11, "Zn52–O188": 2.3, "Zn54–O108": 2.25}, "broken_bonds_angstrom": {"Ga7–O68": 2.71, "Ga9–O121": 2.4, "Ga9–O221": 3.21, "Ga20–O242": 2.91, "In27–O221": 3.56, "Zn49–O100": 3.24, "Zn49–O178": 2.87, "Zn54–O61": 2.88, "Zn60–O62": 2.77}}]}}, "charges_tried_and_not_held_with_the_passivant": {"r²SCAN": {"+5": "a hole lay in the stack's own filled states, wholly or in part"}}, "run_times": ["r²SCAN relaxation in our DFT code, 68 runs (244 to 245 atoms): 102 to 1,082 s each on 16 vCPUs (AMD EPYC, Intel Xeon, Intel Xeon 6975P-C).", "search of the defect's forms with the learned potential PET-MAD, 4 runs (244 to 245 atoms): 188 to 357 s each on 16 vCPUs (AMD EPYC).", "r²SCAN single point with a search for lower states in our DFT code, 11 runs (244 to 245 atoms): 126 to 1,226 s each on 16 vCPUs (AMD EPYC, Intel Xeon).", "r²SCAN rough single points on the proposed forms in our DFT code, 9 runs (244 to 245 atoms): 40 to 205 s each on 16 vCPUs (AMD EPYC, Intel Xeon).", "relaxations with a learned potential, and not DFT, 16 runs (244 to 245 atoms): 5 to 29 s each on one shared H100.", "HSE06 relaxation in our DFT code, 5 runs (244 to 245 atoms): 17 to 41 s each on one H200.", "HSE06 single point with a search for lower states in our DFT code, 3 runs (244 to 245 atoms): 33 to 58 s each on one H200.", "HSE06 single point with a search for lower states in our DFT code, 4 runs (244 to 245 atoms): 35 to 43 s each on one H100.", "HSE06 relaxation in our DFT code, 9 runs (245 atoms): 501 to 2,437 s each on 16 vCPUs (AMD EPYC, Intel Xeon, Intel Xeon 6975P-C, Intel Xeon Platinum 8488C).", "HSE06 relaxation in our DFT code, 2 runs (245 atoms): 19 to 42 s each on one H100.", "HSE06 single point with a search for lower states in our DFT code, 7 runs (245 atoms): 675 to 2,220 s each on 32 vCPUs (AMD EPYC, Intel Xeon).", "r²SCAN single point with a search for lower states in our DFT code (245 atoms): 12 s on one H100.", "HISS single point with a search for lower states in our DFT code, 8 runs (244 to 245 atoms): 50 to 55 s each on one H100.", "HISS single point with a search for lower states in our DFT code, 3 runs (244 to 245 atoms): 59 to 73 s each on one H200.", "TASK single point with a search for lower states in our DFT code, 8 runs (244 to 245 atoms): 12 to 17 s each on one H100.", "TASK single point with a search for lower states in our DFT code, 3 runs (244 to 245 atoms): 119 to 275 s each on 16 vCPUs (AMD EPYC, Intel Xeon).", "r²SCAN relaxation in our DFT code (245 atoms): 17 s on one H100."]}